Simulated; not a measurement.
{"formula": "ScZr2Rh", "space_group": "P4mm", "property": "Bader charges", "method": {"name": "r²SCAN, with Bader's analysis of the density", "program": "our DFT code", "known_error": "In our tests on over 100 crystals, our DFT code's and VASP's mean charges of an element differed by 0.01 e in the median, and by about 0.3 e at most, in perchlorates, where our DFT code's match a calculation with all the electrons."}, "notes": ["Sites are numbered by element in the order of the structure's list, and are given only where an element's atoms differ by 0.05 e or more.", "A Bader charge is not an oxidation state: in a salt it's usually smaller, and in an alloy it also counts how the atoms share the space.", "Our own script averages the atoms' charges, and gives any maximum of the density on a bond between two like atoms of a non-metal or metalloid to those atoms.", "Electrons between the atoms, as in an electride, count as an atom's unless the density has a maximum there."], "caution": "The crystal's structure or ground state is in some doubt; see the notes after the results.", "structure": {"cell": {"a": 3.289, "c": 7.536}, "sites": [["Sc", "1a", 0, 0, 0], ["Zr", "1a", 0, 0, 0.4212], ["Zr", "1b", 0.5, 0.5, 0.6985], ["Rh", "1b", 0.5, 0.5, 0.2078]], "relaxed_in": "r²SCAN", "starting_structure": "a calculated one from the Alexandria database"}, "values": {"mean_charges_e": {"Sc": 1.33, "Zr": 0.29, "Rh": -1.92}, "charges_of_unlike_sites_e": {"Zr1": 0.91, "Zr2": -0.32}, "mean_basin_volumes_Å3": {"Sc": 12.6, "Zr": 21.8, "Rh": 25.4}}, "ground_state": {"method": "r²SCAN", "program": "our DFT code", "energy_above_hull_meV_per_atom": 80, "magnetic_order": "ferromagnetic", "kind_of_order_is_decided_in_this_method": false}, "notes_on_the_results": {"notes": ["The remaining notes are on the crystal's structure and ground state.", "The magnetic order is undecided, since the lowest states are too close to rank with confidence. DFT often gives a metal weak moments that the real one lacks, so this one's may not be real."]}, "run_times": {"this_property": ["Our DFT code, r²SCAN single point with Bader charges (4 atoms, 2,400 k-points, spin-polarised): 63 s on 4 vCPUs (AMD EPYC)."]}}